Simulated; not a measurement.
{"material": "amorphous Si₇₀P₁₆Mg₁₄ oxide", "nominal_atomic_percent": {"Mg": 4.76, "O": 65.99, "P": 5.44, "Si": 23.81}, "how_its_cells_were_made": "The learned potential PET-MAD-S 1.6 cooled 6 melts of about 100 atoms (starting temperature 3600 to 4400 K) at 79 to 96 K/ps, with its pressure corrected to DFT's, to 45% of their starting temperature, and then to 300 K in a few ps. VASP, in r²SCAN+rVV10 without spin, then relaxed each glass's atoms and volume at 0 K. Springs kept the hot anions from pairing. So fast a quench leaves more disorder than a real glass has, and the composition may really crystallise or unmix.", "cell": "Number 6 of 6. One cell's values scatter about the glass's.", "atoms_in_the_cell": {"Mg": 5, "O": 63, "P": 4, "Si": 24}, "structure": {"method": "A learned potential's quench, last relaxed in r²SCAN+rVV10 by our DFT code.", "cubic_cell_side_angstrom": 11.124, "positions_angstrom": {"Mg": [[1.35, 8.63, 6.44], [3.62, 10.35, 6.15], [2.35, 0.21, 0.83], [0.89, 2.14, 1.88], [10.66, 2.95, 5.03]], "O": [[5.25, 6.72, 7.46], [8.86, 3.34, 8.42], [6.49, 6.91, 5.22], [7.65, 8.42, 10.77], [2.15, 5.39, 7.24], [2.25, 9.77, 7.66], [9.55, 1.41, 4.84], [8.18, 4.42, 10.67], [2.12, 6.08, 9.78], [0.29, 8.9, 2.25], [4.41, 3.94, 2.26], [2.77, 1.34, 2.62], [9.61, 10.36, 3.27], [5.26, 8.62, 0.77], [8.78, 6.04, 8.74], [5.1, 9.09, 6.23], [7.44, 0.67, 1.43], [9.63, 9.88, 0.5], [1.84, 3.58, 9.1], [1.9, 1.98, 0.09], [5.65, 9.23, 9.28], [5.93, 2.02, 3.19], [6.16, 5.1, 0.72], [1.2, 2.46, 4.07], [5.41, 6.31, 2.81], [5.93, 4.35, 4.39], [2.35, 7.39, 3.02], [4.31, 0.06, 8.14], [10.9, 2.17, 9.62], [0.4, 0.27, 1.59], [7.9, 5.88, 3.35], [1.91, 1.05, 8.65], [9.64, 4.14, 3.83], [5.25, 10.83, 2.25], [8.85, 10.25, 6.02], [1.77, 7.76, 0.48], [6.59, 4.7, 8.57], [5.72, 6.78, 10.0], [7.96, 3.83, 1.95], [9.75, 5.65, 1.75], [11.1, 4.48, 6.32], [6.95, 11.03, 7.76], [7.33, 0.01, 4.03], [8.94, 9.73, 8.85], [6.48, 2.72, 0.25], [1.28, 5.27, 1.11], [0.07, 6.41, 8.05], [2.76, 0.69, 5.14], [3.74, 6.01, 0.72], [10.63, 5.27, 10.4], [3.92, 6.9, 5.22], [10.65, 3.3, 1.21], [6.04, 0.47, 10.19], [2.92, 10.42, 10.33], [0.77, 6.89, 5.8], [2.93, 9.64, 1.8], [10.18, 7.84, 10.07], [9.42, 0.91, 7.82], [4.16, 4.83, 8.91], [2.48, 9.12, 5.0], [3.69, 2.84, 4.47], [4.6, 8.64, 3.41], [8.49, 1.45, 10.25]], "P": [[8.93, 4.87, 2.8], [0.68, 5.73, 6.75], [7.19, 4.01, 0.61], [2.57, 1.74, 4.09]], "Si": [[4.57, 9.4, 2.01], [10.49, 10.22, 1.9], [3.3, 8.0, 4.21], [9.46, 1.95, 9.04], [6.06, 8.28, 10.51], [4.99, 3.25, 3.61], [8.53, 10.7, 7.57], [6.51, 0.58, 2.78], [6.38, 5.87, 4.03], [10.24, 6.42, 9.35], [2.77, 10.8, 8.81], [8.9, 0.01, 4.56], [4.81, 5.37, 1.66], [9.1, 9.04, 10.34], [7.15, 1.2, 11.06], [5.73, 10.76, 8.79], [2.22, 6.25, 0.24], [5.42, 5.82, 8.74], [10.89, 4.77, 0.8], [2.57, 4.92, 8.75], [5.21, 7.53, 6.07], [8.11, 4.62, 9.0], [1.77, 8.44, 1.93], [1.4, 2.15, 9.71]]}}, "density": {"method": "The volume that VASP's r²SCAN+rVV10 gave after the learned potential's quench.", "known_error": "It was 4% from the measured density (root mean square) in 45 oxide glasses and dense films.", "g_per_cm3": 2.33}, "thermal_conductivity": {"method": "Calculated by the harmonic theory of Allen and Feldman, in r²SCAN+rVV10 without spin, by our plane-wave PAW DFT code. That relaxed the cell's atoms again at its volume, to 0.003 eV/Å, and found its force constants by perturbation theory, at 500 eV and Γ. They were interpolated to 4×4×4 wavevectors, with the long-ranged forces of the Born charges. A mode's diffusivity sums its couplings to the others by the heat flux, and we gave that sum's delta function a Gaussian's standard deviation of 1.5 meV, which is four spacings of the lower half of the modes. The modes have Bose–Einstein statistics, and the structure is frozen at every temperature. Anharmonicity, the long free paths of sound waves, any electrons' heat and a film's interfaces are left out.", "known_error": "It usually reads low, and it failed its check on films. For about 55 bulk oxide glasses at room temperature, it gave a median 0.8 of the measured value, and 0.65 to 1.1 for eight in ten. About a quarter of those were measured as diffusivities, which we multiplied by our own heat capacities. For 19 oxide and nitride films the median was 0.8 too, but that range was 0.5 to 1.6, and it predicted the changes between one laboratory's films no better than assuming none. In–Zn and In–Ga–Zn oxides read 0.45 to 0.75, and no oxide of Hf or Zr could be checked. Other temperatures are nearly unchecked, and the cold values can be much lower still, as Si₃N₄'s was at 100 K.", "at_300_k_w_per_m_k": 0.861, "along_x_y_and_z_at_300_k_w_per_m_k": [0.972, 0.828, 0.782], "by_temperature_w_per_m_k": {"100 K": 0.437, "150 K": 0.604, "200 K": 0.718, "250 K": 0.8, "300 K": 0.861, "400 K": 0.944, "500 K": 0.997, "600 K": 1.03}}, "dielectric_response": {"method": "Perturbation theory in r²SCAN+rVV10 by our DFT code, on a shifted 2×2×2 mesh, with the ions' part from the harmonic modes at Γ. One soft mode can dominate that part in a cell.", "known_error": "These weren't themselves checked against measurements. In 356 oxide cells both constants were a median 2% above those of a method in VASP, whose static constant erred by about 25% against measured oxides. That one was 1.6 to 1.8 times too high for five of nine films with much La or Zr, and only 0.4 to 0.6 of the four highest measured constants, those of Nb₂O₅, SrTa₂O₆, LaLuO₃ and a bismuth borate.", "electronic_dielectric_constant": 2.22, "static_dielectric_constant": 4.29, "mean_born_charges_e": {"Mg": 2.03, "O": -1.6, "P": 3.4, "Si": 3.21}}, "run_times": ["r²SCAN+rVV10 relaxation, perturbation theory with a field and Allen–Feldman sums in our DFT code (96 atoms): 375 s on 16 vCPUs (AMD EPYC)."]}